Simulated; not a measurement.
{"formula": "Ca2CuCoN2", "space_group": "Pmmm", "property": "lattice thermal conductivity", "of": {"temperature_K": 300}, "method": {"name": "the phonons' Boltzmann equation with three-phonon, four-phonon and isotope scattering but none by spins, and wave-like tunnelling between branches, on forces from r²SCAN", "program": "The DFT code, phono3py 4.13 and FourPhonon 1.3, with our own scripts for the force constants", "known_error": "In our test of r²SCAN near 300 K on 44 crystals that are bonded in three dimensions, it lay typically 13% above single crystals' measured values and 50% above polycrystals', and one in ten was off by a factor of 2. None of those was a metal or a magnet, or held hydrogen."}, "notes": ["The conductivity is a mean over directions, for the perfect lattice as it is at 0 K, whether or not that survives to this temperature.", "The force constants were fitted to the forces in 76 randomly displaced supercells, with Born charges found by perturbation theory with PBEsol+U, on the crystal as relaxed in that, with a U of 3.32 eV on Co.", "The forces are those of the antiferromagnetic state that was calculated, at 0 K. Heat that the spins carry is left out, and so is their scattering of phonons. That scattering would lower the lattice's part, above all where the spins are disordered. In our test at 300 K, MnF₂, MnO and MnTe, and NiO and Fe₂O₃ with a U, came out at 0.7 to 1.4 times their measured conductivities, but Cr₂O₃ at 3.4 times.", "The strongest bonds set the cubic forces' share, which says little of a loosely held atom.", "The carriers' medians are weighted by the heat that each mode carries, and that of the free path needn't be the product of the other two. These medians follow whichever modes still carry the heat, so more scattering can raise them.", "The carriers' speed along a direction is only its part that way, and the figures that name no direction are of the mean.", "Branches are counted from the lowest at each wavevector.", "The phonons' mesh has 2,025 wavevectors, and a listed mode's share of the heat is that of all its equivalent wavevectors together. The modes nearest Γ also stand for the longer waves that the mesh misses, so their shares, and those of the lowest frequencies, depend on the mesh.", "Tunnelling between branches is in the conductivity, and is left out of the shares of the heat and of the medians.", "The grains' walls are taken to scatter every phonon. The values by axis within one grain include tunnelling.", "The crystal is taken as perfectly ordered, and any mixing of its elements on one kind of site, as in a solid solution, would usually lower the conductivity, and greatly if their masses differ widely.", "The heat capacity and the diffusivity too are the vibrations' alone.", "Wavevectors q are in the reciprocal axes of the conventional cell.", "The remaining notes are on the crystal's structure and ground state.", "r²SCAN can choose the wrong magnetic order, or give one to a crystal that really has none."], "caution": "Some of these results are doubtful; see the notes after them.", "values": {"conductivity_W_per_m_K": 18, "conductivity_by_axis_W_per_m_K": {"a": 29, "b": 20, "c": 6.2}, "isotopically_pure_conductivity_W_per_m_K": 19, "conductivity_in_100_nm_grains_W_per_m_K": 14, "conductivity_by_axis_within_one_100_nm_grain_W_per_m_K": {"a": 22, "b": 15, "c": 3.9}, "frequency_below_which_heat_is_carried_in_100_nm_grains_cm-1": {"50%": 141, "90%": 301}, "percent_of_heat_by_the_lowest_three_branches_in_100_nm_grains": 36, "lattice_thermal_diffusivity_mm2_per_s": 8.0, "isochoric_heat_capacity_MJ_per_m3_K": 2.3, "heat_carriers": {"median_free_path_nm": 22, "median_speed_km_per_s": 3.6, "median_lifetime_ps": 6.7, "percent_of_heat_capacity_that_carries_half_the_heat": 5.4}, "heat_carriers_along_the_best_direction": {"median_speed_km_per_s": 4.4, "median_lifetime_ps": 6.3, "percent_of_heat_capacity_that_carries_half_the_heat": 2.5}, "heat_carriers_along_the_worst_direction": {"median_speed_km_per_s": 2.0, "median_lifetime_ps": 16, "percent_of_heat_capacity_that_carries_half_the_heat": 0.56}, "frequency_below_which_heat_is_carried_cm-1": {"50%": 130, "90%": 299}, "percent_of_heat_by_frequency_cm-1": {"0 to 50": 13, "50 to 100": 21, "100 to 150": 26, "150 to 200": 18, "200 to 250": 9, "250 to 300": 5, "300 to 350": 5, "over 350": 3}, "percent_of_heat_by_branch": {"1": 12, "2": 16, "3": 16, "4": 11, "5": 10, "6": 5, "7 to 18": 30}, "modes_that_carry_the_most_heat": [{"branch": 3, "at": "q = (0, 1/15, 0)", "equivalent_wavevectors": 2, "frequency_cm-1": 44, "speed_km_per_s": 7.0, "lifetime_ps": 52, "percent_of_heat": 1.3}, {"branch": 3, "at": "q = (0, 0, 1/9)", "equivalent_wavevectors": 2, "frequency_cm-1": 31, "speed_km_per_s": 5.6, "lifetime_ps": 82, "percent_of_heat": 1.1}, {"branch": 3, "at": "q = (1/15, 1/15, 0)", "equivalent_wavevectors": 4, "frequency_cm-1": 56, "speed_km_per_s": 5.8, "lifetime_ps": 34, "percent_of_heat": 1.0}, {"branch": 3, "at": "q = (1/15, 1/15, 1/9)", "equivalent_wavevectors": 8, "frequency_cm-1": 61, "speed_km_per_s": 5.5, "lifetime_ps": 22, "percent_of_heat": 1.0}, {"branch": 3, "at": "q = (1/15, 0, 0)", "equivalent_wavevectors": 2, "frequency_cm-1": 47, "speed_km_per_s": 6.4, "lifetime_ps": 41, "percent_of_heat": 0.9}, {"branch": 3, "at": "q = (0, 1/15, 1/9)", "equivalent_wavevectors": 4, "frequency_cm-1": 52, "speed_km_per_s": 6.4, "lifetime_ps": 26, "percent_of_heat": 0.9}, {"branch": 3, "at": "q = (1/15, 0, 1/9)", "equivalent_wavevectors": 4, "frequency_cm-1": 51, "speed_km_per_s": 5.7, "lifetime_ps": 28, "percent_of_heat": 0.8}, {"branch": 1, "at": "q = (0, 1/15, 0)", "equivalent_wavevectors": 2, "frequency_cm-1": 17, "speed_km_per_s": 2.8, "lifetime_ps": 170, "percent_of_heat": 0.7}], "heat_capacity_weighted_anharmonic_linewidth_percent_of_frequency": 1.1, "cubic_forces_at_classical_thermal_displacements_percent_of_harmonic": 18, "four_phonon_percent_of_heat_carrying_phonons_scattering": 11, "tunnelling_percent_of_conductivity": 2}, "structure": {"cell": {"a": 3.539, "b": 3.694, "c": 6.899}, "sites": [["Ca", "2q", 0, 0, 0.248], ["Cu", "1f", 0.5, 0.5, 0], ["Co", "1h", 0.5, 0.5, 0.5], ["N", "1b", 0.5, 0, 0], ["N", "1g", 0, 0.5, 0.5]], "relaxed_in": "r²SCAN", "starting_structure": "a calculated one, made by putting other elements into a structure from the Materials Project or the Crystallography Open Database and relaxing it with the learned potential PET-OMat"}, "ground_state": {"method": "r²SCAN", "program": "dft", "energy_above_hull_meV_per_atom": 6, "magnetic_order": "antiferromagnetic"}, "notes_on_the_results": {"notes": ["Those differ slightly, which adds to the error of any difference between the runs, and can by itself fail a check.", "The conductivity would be 21% higher without four-phonon scattering, and 6% lower in the relaxation-time approximation.", "Our own correction for the longest sound waves, which phono3py's mesh samples poorly, gives 5% of the conductivity.", "By the fitted force constants, the lowest optical mode at Γ is 104 cm⁻¹, moving the atoms mostly along c, with 68% of its kinetic energy on Cu and 24% on Co; and the lowest mode of the waves that double the cell, at q = (0, 0, 1/2), is 59 cm⁻¹, moving the atoms mostly along a, with 51% of its kinetic energy on Cu and 41% on Ca. A mode can be low because its atoms are heavy, so these shares needn't show which atom is held most loosely.", "The fitted force constants give no imaginary phonon.", "Its harmonic spectrum, by frozen waves, isn't settled, since shifts of the atoms by about 0.003 Å changed the energy or the moments by more than harmonic forces allow. So its stability isn't known, and the same may have spoilt the numbers here.", "The remaining notes are on the crystal's structure and ground state.", "Without a U, the gap in r²SCAN of a compound with moments on an open d shell can be several times too narrow."]}, "run_times": {"this_property": ["Drawing of randomly displaced supercells: 1 s on 4 vCPUs (AMD EPYC).", "r²SCAN single point, 80 runs (spin-polarised): from 42 s (36 atoms, 18 k-points) to 5.2 min (60 atoms, 18 k-points) on 16 vCPUs, summing to 2.5 h.", "PBEsol+U single point, 6 runs (12 atoms, spin-polarised): from 6 s (32 k-points, light settings) to 32 s (256 k-points) on 4 vCPUs (AMD EPYC), summing to 96 s.", "PBEsol+U search for the lowest filling of the orbitals, 2 runs (12 atoms, 16 k-points, spin-polarised, light settings): 3 to 22 s each on 4 vCPUs (AMD EPYC).", "PBEsol+U relaxation (12 atoms, 128 k-points, spin-polarised, 5 steps): 16 s on 16 vCPUs (AMD EPYC).", "PBEsol+U single point with band energies (12 atoms, 243 k-points, bands at 139 k-points, spin-polarised): 24 s on 16 vCPUs (AMD EPYC).", "PBEsol+U single point with band energies (12 atoms, 243 k-points, bands at 9 k-points, spin-polarised): 36 s on 4 vCPUs (AMD EPYC).", "PBEsol+U DFPT permittivity and Born charges with their ground state (12 atoms, 243 k-points, 1,568-point k-mesh for the field's response in a reduced basis, spin-polarised): 6.8 min on 32 vCPUs (AMD EPYC).", "PBEsol+U DFPT permittivity and Born charges with their ground state (12 atoms, 864 k-points, 2,048-point k-mesh for the density and further k-points of its own for the field's response, spin-polarised): 30 min on 32 vCPUs (Intel Xeon).", "phono3py and FourPhonon, phonon Boltzmann transport with three-phonon scattering and randomly sampled four-phonon processes, after a fit of force constants to given forces (6 atoms, 2,025 three-phonon q-points): 4.2 min on 16 vCPUs (AMD EPYC).", "Together these used 61 vCPU-hours."]}}